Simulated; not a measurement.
{"formula": "SbOF", "space_group": "Pnma", "property": "Seebeck coefficient against doping and temperature", "of": {"carriers": "holes"}, "method": {"name": "Boltzmann equation at a constant relaxation time, on r²SCAN's bands with spin–orbit coupling and without rVV10", "program": "The DFT code and BoltzTraP2 26.3.1", "known_error": "In our only tests with gaps over 1 eV in r²SCAN, on three oxides and TiCoSb, whose gaps reach 2.2 eV, it fell short of all 14 measured coefficients, typically by a third. Our checks add no k-points between the lines that a note describes, so a value can occasionally be off by several times what they show, above all where many bands cross near an edge, as in a supercell."}, "notes": ["Each mass is that of one parabolic band with as many holes and the same conductivity or Seebeck coefficient.", "The values without an axis are for grains of all orientations side by side.", "While one sign of carrier conducts, the coefficient depends on how the relaxation time changes with energy, and not on its length. The second set of values has scattering in proportion to the density of states, which in doped crystals missed measurements by more, nearly always falling short, and sometimes had the wrong sign.", "The highest power factor is sought among the dopings of 10¹⁷ to 10²¹ per cm³ that give the coefficient the carriers' own sign, and leave the Fermi level within 0.5 eV of the gap.", "Doping only moves the Fermi level in the static crystal's bands, which is crude at 10²¹ per cm³. Phonon drag and polarons are left out, and whether the crystal can be so doped or so heated isn't calculated.", "The remaining notes are on the crystal's structure and ground state.", "The gap in r²SCAN+rVV10 is typically 20 to 30% too narrow, by our tests."], "structure": {"cell": {"a": 8.861, "b": 4.074, "c": 5.36}, "sites": [["Sb", "4c", 0.0718, 0.25, 0.2188], ["O", "4c", 0.4426, 0.25, 0.5891], ["F", "4c", 0.2666, 0.25, 0.0428]], "relaxed_in": "r²SCAN+rVV10", "starting_structure": "a measured one from the Crystallography Open Database"}, "values": {"net_doping_per_cm3": [1e+18, 1e+19, 1e+20, 1e+21], "seebeck_coefficient_microvolt_per_K": {"300 K": [544, 346, 159, 39], "600 K": [627, 429, 235, 77], "900 K": [676, 478, 282, 110]}, "seebeck_coefficient_with_scattering_by_density_of_states_microvolt_per_K": {"300 K": [509, 312, 129, 16], "600 K": [586, 388, 195, 38], "900 K": [630, 432, 236, 61]}, "seebeck_coefficient_by_axis_microvolt_per_K": {"a": {"300 K": [567, 369, 177, null], "600 K": [642, 443, 246, null], "900 K": [674, 476, 278, 78]}, "b": {"300 K": [541, 344, 157, 39], "600 K": [624, 426, 232, 78], "900 K": [675, 477, 282, 112]}, "c": {"300 K": [543, 346, 159, 41], "600 K": [627, 429, 235, 79], "900 K": [678, 480, 284, 113]}}, "conductivity_over_relaxation_time_1e18_per_ohm_m_s": {"300 K": [0.026, 0.26, 2.6, 23], "600 K": [0.025, 0.25, 2.5, 22], "900 K": [0.024, 0.23, 2.3, 20]}, "conductivity_over_relaxation_time_by_axis_1e18_per_ohm_m_s": {"a": {"300 K": [0.0053, 0.053, 0.58, null], "600 K": [0.0059, 0.06, 0.61, null], "900 K": [0.0058, 0.058, 0.58, 4.9]}, "b": {"300 K": [0.04, 0.4, 3.9, 33], "600 K": [0.038, 0.38, 3.7, 32], "900 K": [0.035, 0.35, 3.5, 30]}, "c": {"300 K": [0.033, 0.33, 3.2, 28], "600 K": [0.031, 0.31, 3.1, 27], "900 K": [0.03, 0.29, 2.9, 26]}}, "fermi_level_below_the_valence_band_top_eV": {"300 K": [-0.1, -0.04, 0.04, 0.24], "600 K": [-0.25, -0.13, 0.0, 0.23], "900 K": [-0.43, -0.25, -0.06, 0.21]}, "conductivity_mass_in_electron_masses": {"300 K": [1.1, 1.1, 1.1, 1.2], "600 K": [1.1, 1.1, 1.1, 1.3], "900 K": [1.2, 1.2, 1.2, 1.4]}, "seebeck_mass_in_electron_masses": {"300 K": [1.5, 1.5, 1.4, 1.3], "600 K": [1.4, 1.4, 1.4, 1.3], "900 K": [1.4, 1.4, 1.4, 1.3]}, "highest_power_factor_over_relaxation_time_1e10_W_per_m_K2_s": {"300 K": 6.6, "600 K": 16, "900 K": 27}, "doping_at_that_power_factor_per_cm3": {"300 K": 1e+20, "600 K": 3e+20, "900 K": 5e+20}, "seebeck_coefficient_at_that_power_factor_microvolt_per_K": {"300 K": 145, "600 K": 149, "900 K": 153}, "gap_of_these_bands_eV": 3.53}, "ground_state": {"method": "r²SCAN+rVV10", "program": "dft", "energy_above_hull_meV_per_atom": 0, "magnetic_order": "none"}, "notes_on_the_results": {"notes": ["The bands have a gap of 3.53 eV, against a gap of 3.56 eV without spin–orbit coupling.", "Within 0.3 eV of their top, the valence bands have maxima at Γ (one valley).", "The sums count the calculated bands' states within 1.2 eV of the band edges, with BoltzTraP2's limit on the Fermi function's argument (fd._FD_XMAX) set to 60. For the second set, our script finds the mean squared velocity at each energy in bins of 0.005 meV, on up to eight randomly shifted k-meshes.", "BoltzTraP2 interpolated the bands from 646 k-points that symmetry leaves distinct, and misses further points near the edges by about 1 meV. The crystal's lattice planes lie up to 8.9 Å apart, so each k-point near a band edge was put on a line of 12 across the zone, at right angles to those planes. As a check, the sums were repeated with lines of half as many, and with a Fourier series that is smoother from one line to the next, each time with other random shifts. That changes the given tables of Seebeck coefficients and conductivities by 5% or less, with a coefficient's size taken as at least 86 μV/K and at most 500. Any that it changes by over 5%, or doesn't give, is null, as is an axis's coefficient wherever its conductivity is. So is any mass or power factor that rests on one, or itself changes by over 10%, or whose best doping isn't settled."]}, "run_times": {"this_property": ["r²SCAN single point, 2 runs (12 atoms): 7 s (48 k-points) and 9 s (180 k-points) on 4 vCPUs (AMD EPYC).", "r²SCAN single point with band energies, 3 runs (12 atoms, 48 k-points): from 9 s (bands at 6 k-points) to 19 s (bands at 84 k-points) on 4 vCPUs (AMD EPYC), summing to 40 s.", "r²SCAN+SOC single point with band energies, 4 runs (12 atoms, 48 k-points): from 9 s (bands at 14 k-points) to 23 s (bands at 141 k-points) on 16 vCPUs (AMD EPYC), summing to 61 s.", "r²SCAN+SOC single point with band energies, 2 runs (12 atoms, 48 k-points): 70 s (bands at 204 k-points) and 80 s (bands at 205 k-points) on 16 vCPUs (Intel Xeon).", "BoltzTraP2, band interpolation and Boltzmann transport, 3 runs (12 atoms, 8 bands): from 19 s to 45 s (both of those: 646 irreducible k-points) on 4 vCPUs (AMD EPYC), summing to 95 s.", "BoltzTraP2, band interpolation and search for valleys (12 atoms, 8 bands, 243 irreducible k-points): 7 s on 4 vCPUs (Intel Xeon).", "Together these used 67 vCPU-minutes."]}}